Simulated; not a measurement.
{"formula": "LaV3O9", "space_group": "P2_1/m", "property": "point defect", "of": {"defect": "F on O's site", "site": ["O", "4f", 0.2817, 0.1096, 0.7815]}, "method": {"name": "HSE06 supercell at one k-point, with the atoms held where r²SCAN left them after a search in PBEsol, and corrected for its size", "program": "VASP 6.6.1, with our DFT code for the band gap and the permittivities, and pydefect 0.10.1 for the correction", "known_error": "Twenty donors' levels were 0.13 eV from measured ones on average, but the eight deeper than 0.1 eV were 0.3 off and the worst 1.2."}, "notes": ["Only the nearest neighbours are listed, so longer bonds may be left out.", "In such a compound of V, HSE06's gap may be too wide as well as too narrow, and the levels' depths err with it.", "The remaining notes are on the crystal's structure and ground state.", "In our tests on thirteen oxides of pentavalent V, the gap in r²SCAN was from 13% narrower than the measured one to 30% wider, and more often wider."], "caution": "Some of these results are doubtful; see the notes after them.", "values": {"host_band_gap_eV": 4.2, "stable_charges": [1, 0], "transition_levels": [{"charges": "+1/0", "above_valence_band_eV": 2.05, "below_conduction_band_eV": 2.15}]}, "structure": {"cell": {"a": 4.974, "b": 9.489, "c": 7.44, "beta": 100.25}, "sites": [["La", "2e", 0.0784, 0.25, 0.0009], ["V", "2e", 0.7358, 0.25, 0.3487], ["V", "4f", 0.4441, 0.5725, 0.3011], ["O", "2e", 0.0654, 0.25, 0.3532], ["O", "2e", 0.6141, 0.25, 0.125], ["O", "2e", 0.7165, 0.25, 0.723], ["O", "4f", 0.2227, 0.0089, 0.1442], ["O", "4f", 0.2817, 0.1096, 0.7815], ["O", "4f", 0.3883, 0.5926, 0.5598]], "relaxed_in": "r²SCAN", "starting_structure": "a calculated one from the Materials Project"}, "ground_state": {"method": "r²SCAN", "program": "our DFT code", "energy_above_hull_meV_per_atom": 14, "magnetic_order": "none"}, "notes_on_the_results": {"notes": ["Charges from +1 to −1 were calculated, in a supercell of 78 atoms whose images lie 9.5 Å apart. There, at one mean-value k-point, away from Γ, VASP relaxed nine defect structures with PBEsol, and then, with r²SCAN, the best at each charge that the defect held. A relaxation stops, often at its first step in the second functional, once it is predicted to gain under 4 meV more in the first or 8 meV in the second, and that gain is counted. One that runs out of steps may have up to 50 meV left. The size correction (after Kumagai and Oba) uses a static permittivity of 10 to 20 by axis. Of three sites it is on the one that is lowest at a charge of +1, by 0.29 and 0.86 eV in PBEsol. Its other charges were started only there, and on another site its levels may differ. Of the six sites that O has, only three were calculated.", "VASP then ran HSE06 on three of the defect's structures and on the perfect cell, with the atoms held. Those are the states that were stable in r²SCAN or might become so, and the hybrid hasn't tested any other charge. The valence-band top is the perfect cell's highest level, moved by r²SCAN's step from its k-point to the true top, and the gap of 4.2 eV is HSE06's by our DFT code.", "As the Fermi level rises through the gap, the defect's charge goes from +1 to 0. (+1/0) lies 2.05 eV above the valence-band top and 2.15 eV below the conduction-band bottom. No negative state was found to be stable in the gap.", "Counting from the valence-band top, the study from r²SCAN's energies, in the same gap, has (+1/0) at 2.44 eV; (0/−1) at 4.15 eV.", "At a charge of +1, it has 1 V at 1.80 Å and 1 La at 2.52 Å, where O had 1 V at 1.63 Å and 1 La at 2.46 Å. At a charge of 0, with one unpaired electron and 86% of the atoms' spin on one V, it has 1 V at 1.86 Å and 1 La at 2.42 Å, where O had 1 V at 1.63 Å and 1 La at 2.46 Å.", "At a charge of +1, HSE06 leaves a force of 0.9 eV/Å, net of any in the perfect cell, on an atom, so that state might gain up to some tenths of an eV by relaxing."]}, "run_times": {"this_property": ["Our DFT code, r²SCAN single point (26 atoms, 24 k-points): 10 s on 4 vCPUs (AMD EPYC).", "Our DFT code, HSE06 single point with band energies (26 atoms, 24 k-points, bands at 3 k-points): 2.2 min on 16 vCPUs (AMD EPYC).", "Our DFT code, r²SCAN single point with band energies (26 atoms, 63 k-points, bands at 4 k-points): 9 s on 16 vCPUs (AMD EPYC).", "Our DFT code, r²SCAN DFPT Γ-point phonons, permittivity and Born charges with their ground state (26 atoms, 48 k-points, further k-points of its own for the field's response): 98 s on 16 vCPUs (AMD EPYC).", "pydefect, finite-size charge corrections, 11 runs: 1 to 3 s each on 4 vCPUs (AMD EPYC), summing to 22 s.", "Its runs, timed or not, include those on the perfect crystal, and the semilocal search for the defect's structures."]}}